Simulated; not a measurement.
{"formula": "MgZn6Al2", "space_group": "Immm", "property": "Bader charges", "method": {"name": "r²SCAN, with Bader's analysis of the density", "program": "our DFT code", "known_error": "In our tests on over 100 crystals, our DFT code's and VASP's mean charges of an element differed by 0.01 e in the median, and by about 0.3 e at most, in perchlorates, where our DFT code's match a calculation with all the electrons."}, "notes": ["Sites are numbered by element in the order of the structure's list, and are given only where an element's atoms differ by 0.05 e or more.", "A Bader charge is not an oxidation state: in a salt it's usually smaller, and in an alloy it also counts how the atoms share the space.", "Our own script averages the atoms' charges, and gives any maximum of the density on a bond between two like atoms of a non-metal or metalloid to those atoms.", "Electrons between the atoms, as in an electride, count as an atom's unless the density has a maximum there."], "structure": {"cell": {"a": 3.039, "b": 7.281, "c": 12.83}, "sites": [["Mg", "2a", 0, 0, 0], ["Zn", "4h", 0, 0.1741, 0.5], ["Zn", "8l", 0, 0.3241, 0.3243], ["Al", "4j", 0.5, 0, 0.3545]], "relaxed_in": "r²SCAN", "starting_structure": "a calculated one from the Alexandria database"}, "values": {"mean_charges_e": {"Mg": 1.58, "Zn": -0.57, "Al": 0.93}, "charges_of_unlike_sites_e": {"Zn1": -0.83, "Zn2": -0.45}, "mean_basin_volumes_Å3": {"Mg": 6.3, "Zn": 18.5, "Al": 12.3}}, "ground_state": {"method": "r²SCAN", "program": "our DFT code", "energy_above_hull_meV_per_atom": 73, "magnetic_order": "none"}, "notes_on_the_results": {"notes": ["The remaining notes are on the crystal's structure and ground state.", "The crystal's relaxation began in space group C2/m with 9 atoms in the primitive cell, and ended within 0.03 Å of the higher symmetry of space group Immm."]}, "run_times": {"this_property": ["Our DFT code, r²SCAN single point with Bader charges (9 atoms, 640 k-points): 30 s on 4 vCPUs (AMD EPYC)."]}}